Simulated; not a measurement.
{"host": "amorphous Ru₇₀Ta₃₀", "what": "The cells of an amorphous conductor, as hosts for diffusing guests.", "lab_check": "Only four hosts' densities were compared with measured ones, and with no pass mark. The main method's was 3% under that of Ta–Si–N (from Pokela et al.'s atomic density, 1991), 7% over that of Ni–P (Ogi et al., 2002), 0.2% under that of CuZr (as quoted in arXiv:2508.11989), and 3% under that of Pd₄Si (as quoted by Rodríguez et al., 2022).", "method": "Plane-wave PAW r²SCAN, with a Gaussian smearing of 0.1 eV. The lattices and values are on a shifted 2×2×2 mesh, and the atoms were last relaxed at the one k-point (¼, ¼, ¼). PBEsol's and RPBE's densities only scale those cells to the same pressure. The states at the Fermi level are a mean over 0.5 eV, of both spins. Neighbours lie within 0.45 Å of the sum of the two covalent radii.", "cells": "3 periodic cells with no surface, chosen from four or five for a low energy and no strong Bragg peak, though so small a cell can be partly ordered or demixed. Learned potentials quenched them from the melt (NEP89, under 1 GPa, at about 100 K/ps; PET-MAD-S 1.6 at about 60 K/ps). The learned PET-MAD-S 1.6 annealed each briefly and kept whichever of 460 or more local disturbances, swaps of unlike atoms among them, lowered it, and r²SCAN relaxed it to about zero stress. Such a glass can still settle further, and a deposited film can be more porous, less pure or crystalline.", "atoms_in_a_cell": {"Ru": 70, "Ta": 30}, "in_r²SCAN_without_spin": {"density_g_cm3": 13.65, "one_cell's_rough_bulk_modulus_GPa": 280, "states_at_the_Fermi_level_per_eV_and_atom": 0.82, "mean_Bader_charges_e": {"Ru": -0.55, "Ta": 1.28}}, "density_g_cm3": {"r²SCAN": 13.65, "PBEsol": 13.85, "RPBE": 13.2}, "neighbours_in_r²SCAN": {"Ru around Ru": {"count": 7.79, "mean_Å": 2.78}, "Ta around Ru": {"count": 4.54, "mean_Å": 2.84}, "Ru around Ta": {"count": 10.6, "mean_Å": 2.84}, "Ta around Ta": {"count": 3.67, "mean_Å": 3.23}}, "cells_in_r²SCAN_Å": [{"lattice": [[11.531, -0.003, -0.241], [-0.001, 11.566, 0.259], [-0.235, 0.248, 11.391]], "atoms": "Ru 2.30 9.94 5.90; Ru 2.60 6.99 2.01; Ru 8.02 5.09 10.90; Ru 9.50 11.00 8.65; Ru 3.72 9.61 0.99; Ru 11.12 0.11 1.46; Ru 4.54 11.14 4.75; Ru 5.90 8.56 4.35; Ru 9.83 7.03 7.60; Ru 5.05 4.68 8.25; Ru 11.48 7.09 1.42; Ru 10.19 4.70 9.34; Ru 2.44 0.86 5.68; Ru 9.00 4.58 3.19; Ru 2.05 11.26 3.53; Ru 0.05 1.26 4.61; Ru 1.01 3.90 8.90; Ru 9.19 0.17 3.46; Ru 10.48 2.46 2.28; Ru 7.59 8.68 2.04; Ru 5.77 3.80 10.96; Ru 9.41 3.31 7.05; Ru 2.43 8.60 8.34; Ru 0.34 4.80 2.92; Ru 9.81 9.41 6.72; Ru 11.24 9.09 9.11; Ru 0.65 6.53 9.11; Ru 5.38 2.00 9.00; Ru 5.69 6.33 10.41; Ru 7.68 1.17 7.39; Ru 8.63 5.48 5.85; Ru 1.95 0.37 0.61; Ru 1.73 1.48 9.49; Ru 8.43 11.35 1.39; Ru -0.13 5.25 6.95; Ru 1.80 3.51 5.27; Ru 4.20 5.16 0.74; Ru 10.22 9.29 2.46; Ru 7.48 7.83 10.98; Ru 1.88 10.43 10.22; Ru 4.05 2.19 4.08; Ru 3.32 11.43 8.16; Ru 10.43 4.44 0.64; Ru 6.42 4.01 4.05; Ru 3.46 7.47 5.79; Ru 3.27 6.56 9.92; Ru 8.53 9.07 4.37; Ru 9.93 0.69 6.17; Ru 7.49 6.62 3.86; Ru 7.82 0.46 9.89; Ru 3.12 2.63 7.49; Ru 5.83 11.06 8.67; Ru 1.54 8.03 11.01; Ru 1.00 8.38 4.04; Ru 3.07 4.40 2.93; Ru 6.34 1.15 0.44; Ru 11.17 11.43 10.62; Ru 5.09 7.29 8.06; Ru 6.45 1.20 3.43; Ru 6.33 10.31 11.28; Ru 9.18 2.26 11.21; Ru 4.13 0.63 1.96; Ru 6.69 5.35 1.67; Ru 5.23 3.09 1.95; Ru 6.81 3.62 6.73; Ru 7.48 8.07 6.53; Ru 3.05 2.68 0.70; Ru 5.96 6.07 5.93; Ru 0.53 2.12 7.06; Ru 0.17 2.70 11.36; Ta 4.03 0.51 10.57; Ta 4.76 6.17 3.56; Ta 7.74 3.11 9.23; Ta 0.69 11.05 7.79; Ta 9.31 9.78 11.31; Ta 11.10 10.28 4.72; Ta 8.27 2.28 4.79; Ta 1.74 6.01 4.61; Ta 5.29 7.70 1.23; Ta 3.35 3.77 9.88; Ta 9.07 6.64 1.61; Ta 6.00 10.52 2.49; Ta 10.49 1.88 8.87; Ta 7.61 9.18 8.76; Ta 4.21 4.24 5.62; Ta 5.30 1.43 6.26; Ta 7.60 5.97 8.36; Ta 10.26 6.98 4.43; Ta 10.82 3.75 4.77; Ta 1.54 2.25 2.72; Ta 7.86 2.85 1.69; Ta 1.37 5.03 0.18; Ta 4.90 9.53 6.80; Ta 4.45 9.09 9.91; Ta 0.60 8.00 6.73; Ta 3.51 8.99 3.55; Ta 7.44 10.87 5.79; Ta 1.08 9.50 1.56; Ta 2.61 5.68 7.58; Ta 10.02 7.09 10.30"}, {"lattice": [[11.549, 0.242, -0.256], [0.243, 11.692, 0.173], [-0.245, 0.166, 11.273]], "atoms": "Ru 7.46 8.55 5.78; Ru 7.37 4.28 3.84; Ru 10.17 4.19 8.32; Ru 3.34 4.22 1.87; Ru 1.23 2.13 5.45; Ru 2.43 9.26 5.34; Ru 4.15 10.57 7.23; Ru 5.28 2.59 8.61; Ru 11.34 11.27 8.41; Ru 1.28 2.62 1.07; Ru 1.10 0.84 10.32; Ru 8.34 5.24 9.73; Ru 7.93 2.91 7.97; Ru 0.64 5.09 2.05; Ru 5.81 0.86 0.36; Ru 3.62 3.06 6.38; Ru 10.52 0.86 5.40; Ru 7.68 4.80 1.12; Ru 1.17 4.20 7.06; Ru 9.27 10.79 9.82; Ru 11.07 0.91 1.10; Ru 5.95 7.57 7.89; Ru 3.27 4.11 8.90; Ru 9.55 9.45 7.32; Ru 9.87 11.77 3.16; Ru 3.20 8.19 7.76; Ru 8.39 0.35 0.54; Ru 0.58 8.81 7.30; Ru 3.04 6.74 1.87; Ru 4.67 11.86 9.47; Ru 5.99 0.80 6.81; Ru 11.17 5.63 4.64; Ru 4.84 9.11 9.59; Ru 6.14 10.18 1.98; Ru 6.97 0.73 9.36; Ru 5.42 1.85 4.47; Ru 10.01 7.81 5.35; Ru 8.36 4.89 6.29; Ru 3.78 6.84 4.35; Ru 4.27 0.34 2.58; Ru 2.50 8.26 10.66; Ru 11.06 6.04 9.98; Ru 7.07 0.50 2.86; Ru 8.43 11.09 5.49; Ru 3.38 0.46 5.28; Ru 8.24 6.72 3.94; Ru 4.70 4.34 4.16; Ru 9.68 4.91 2.72; Ru 2.25 11.69 1.73; Ru 10.92 6.39 7.21; Ru 6.16 3.56 6.21; Ru 8.70 2.49 2.14; Ru 5.03 4.24 10.95; Ru 8.34 8.32 9.90; Ru 6.17 6.19 5.46; Ru 0.40 10.25 11.30; Ru 10.26 3.72 0.21; Ru 4.94 8.09 0.89; Ru 2.11 5.36 11.07; Ru 4.88 8.50 5.83; Ru 1.60 6.74 6.15; Ru 10.36 7.68 2.68; Ru 2.06 4.60 4.35; Ru 4.14 6.49 9.70; Ru 0.68 9.68 2.68; Ru 5.98 8.10 3.53; Ru -0.00 1.69 7.90; Ru 1.48 11.25 6.73; Ru 7.67 7.90 1.46; Ru 10.89 9.96 4.76; Ta 1.25 7.35 3.75; Ta 8.45 6.97 7.70; Ta 10.43 3.52 5.87; Ta 4.00 10.58 0.28; Ta 2.58 1.46 8.02; Ta 5.84 2.83 2.05; Ta 1.27 11.61 4.17; Ta 6.42 6.79 10.72; Ta 8.89 0.66 7.44; Ta 9.68 6.46 0.53; Ta 5.60 5.87 2.31; Ta 7.36 2.97 10.70; Ta 0.81 3.45 9.77; Ta 6.76 10.14 10.95; Ta 8.43 9.55 3.44; Ta 3.32 2.33 11.10; Ta 0.79 7.49 0.90; Ta 2.92 2.35 3.40; Ta 8.13 1.98 4.72; Ta 10.94 8.62 9.41; Ta 5.83 10.72 4.87; Ta 9.94 9.70 0.91; Ta 3.82 5.65 6.72; Ta 1.59 6.43 8.79; Ta 2.19 10.23 9.09; Ta 9.98 1.68 10.07; Ta 6.16 5.02 8.36; Ta 11.25 2.90 3.04; Ta 6.93 10.15 7.95; Ta 3.50 9.38 2.97"}, {"lattice": [[11.758, -0.077, 0.131], [-0.078, 11.819, 0.125], [0.13, 0.119, 10.967]], "atoms": "Ru 5.41 4.06 4.39; Ru 9.48 2.46 4.90; Ru 11.54 10.35 11.01; Ru 4.03 10.19 5.75; Ru 5.23 4.17 9.79; Ru 2.64 10.19 8.30; Ru 7.34 8.25 10.11; Ru 1.76 5.51 2.19; Ru 1.64 2.87 5.67; Ru 11.47 10.62 4.99; Ru 4.28 6.14 8.26; Ru 1.99 11.81 6.08; Ru 6.72 1.82 6.01; Ru 3.60 2.38 10.67; Ru 8.31 0.41 4.13; Ru 7.15 10.04 2.98; Ru 11.18 1.42 0.87; Ru 0.07 3.80 3.54; Ru 5.34 10.55 1.25; Ru 5.59 4.08 7.16; Ru 9.77 7.47 0.43; Ru 7.15 6.01 3.70; Ru 5.02 1.86 8.32; Ru 11.63 4.18 1.00; Ru 9.77 11.37 2.43; Ru 7.29 0.58 1.69; Ru 11.30 5.86 9.75; Ru 3.74 4.49 1.12; Ru 8.54 7.22 5.94; Ru 0.78 7.51 0.53; Ru 1.26 8.90 6.12; Ru 3.40 5.06 5.91; Ru 11.04 7.88 4.71; Ru 9.42 10.48 9.23; Ru 4.90 9.05 10.38; Ru 11.21 1.12 9.23; Ru 1.80 7.88 3.19; Ru 6.80 10.72 10.02; Ru 9.01 9.69 4.80; Ru 8.81 5.26 1.77; Ru 6.75 10.86 5.78; Ru 3.52 7.29 1.17; Ru 7.26 2.69 3.34; Ru 5.48 6.50 10.61; Ru 10.97 3.96 6.11; Ru 4.98 2.30 2.06; Ru 5.26 8.57 7.68; Ru 2.88 7.90 9.49; Ru 1.15 2.91 10.08; Ru 3.11 3.76 8.16; Ru 4.29 6.26 3.48; Ru 2.98 3.82 3.66; Ru 1.70 0.34 10.46; Ru 0.82 11.56 2.14; Ru 1.73 6.30 7.64; Ru 7.58 0.57 8.21; Ru 9.24 5.01 7.98; Ru 10.37 9.14 6.94; Ru 4.04 11.53 10.06; Ru 11.55 1.32 6.53; Ru 8.79 7.81 3.10; Ru 9.61 2.40 7.81; Ru 3.48 0.18 1.48; Ru 8.13 5.73 10.42; Ru 7.56 3.04 0.54; Ru 2.89 1.16 3.77; Ru 9.42 7.50 8.79; Ru 5.73 6.27 5.85; Ru 9.72 5.41 4.37; Ru 4.33 9.07 3.07; Ta 2.41 1.22 8.15; Ta 0.22 8.43 9.13; Ta 11.68 1.17 3.96; Ta 3.46 7.72 5.75; Ta 1.76 2.49 1.69; Ta 7.74 9.30 7.57; Ta 7.43 3.20 8.77; Ta 11.08 6.28 2.48; Ta 7.84 4.33 5.82; Ta 11.25 9.21 2.46; Ta 5.47 0.38 3.76; Ta 6.13 4.82 1.65; Ta 8.60 9.72 0.81; Ta 10.00 3.63 10.22; Ta 9.60 2.84 2.30; Ta 9.31 11.77 6.60; Ta 6.33 8.45 4.80; Ta 4.15 2.22 5.84; Ta 6.32 7.80 1.75; Ta 5.98 1.34 10.69; Ta 2.36 9.59 0.78; Ta 0.52 4.00 7.99; Ta 5.13 11.24 7.79; Ta 6.95 6.34 8.14; Ta 9.03 0.85 10.60; Ta 11.07 6.55 6.94; Ta 0.18 10.98 7.84; Ta 1.23 5.81 4.81; Ta 2.24 5.46 10.26; Ta 2.20 10.33 3.86"}], "run_times": ["r²SCAN relaxations of a host's cell, and its pressures in PBEsol and RPBE, in the DFT code, 2 runs (100 atoms): 51 to 53 s each on one H200.", "r²SCAN relaxations of a host's cell, and its pressures in PBEsol and RPBE, in the DFT code, 2 runs (100 atoms): 50 to 54 s each on one H100.", "a search for open vacancies on the learned potential PET-MAD-S 1.6, 3 runs (100 atoms): 1,057 to 1,753 s each on 8 vCPUs (AMD EPYC, Intel Xeon).", "a search for paths on the learned potential PET-MAD-S 1.6, 3 runs (99 atoms): 2,203 to 2,255 s each on 4 vCPUs (AMD EPYC).", "r²SCAN relaxations and elastic bands in the DFT code, for a hop into a vacancy, 10 runs (99 atoms): 30 to 120 s each on one H200.", "r²SCAN relaxations and elastic bands in the DFT code, for a hop into a vacancy, 2 runs (99 atoms): 35 to 37 s each on one H100.", "searches for lower electronic states, and single points in r²SCAN, PBEsol and RPBE, in the DFT code, 2 runs (100 atoms): 44 to 48 s each on one H200.", "searches for lower electronic states, and single points in r²SCAN, PBEsol and RPBE, in the DFT code (100 atoms): 60 s on one H100.", "r²SCAN relaxations at two volumes in the DFT code (100 atoms): 15 s on one H200."]}